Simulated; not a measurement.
{"formula": "Eu3Pd2P4", "space_group": "C2/m", "property": "Mössbauer parameters", "of": {"nucleus": "151Eu"}, "method": {"name": "r²SCAN", "program": "dft", "known_error": "In our tests its isomer shifts missed 26 measured ones by 1.3 mm/s on average, of a range of 14."}, "notes": ["The parameters are for atoms at rest. Velocities are for the γ ray of 21.54 keV. The coupling is eQVzz, for the ground level's tabulated quadrupole moment Q of +903 mb (Stone, IAEA, INDC(NDS)-0833, 2021). A site's number counts its element's sites in the structure's order.", "The isomer shift is against EuF₃, from the density at the nucleus by a straight line that is fitted to the measured shifts of 26 sites. It spreads the shifts of Eu(II) about half as widely again as they are measured. For Eu(III) it has held only in oxides and a fluoride. Beside Cl and Br, r²SCAN left that ion partly divalent, and its shift 4 mm/s too low. We haven't compared this nucleus's calculated couplings with measured ones.", "Spin–orbit coupling is left out, which can move the gradients at and beside Eu. In our tests it moved some heavy elements' by next to nothing, and Bi's in Bi₂Se₃ by over half.", "The gradients are those of the magnetic state, whose order, uneven filling of the orbitals or slight distortion can give a site a gradient or an asymmetry that the structure's symmetry forbids.", "In a metal, Eu that is really trivalent or of intermediate valence can come out too nearly divalent, with a shift that is several mm/s too low.", "The remaining notes are on the crystal's structure and ground state.", "r²SCAN puts Eu's filled 4f levels too high, which narrows the gap of a compound of divalent Eu or closes it, and its volume can be 5% too small.", "r²SCAN can choose the wrong magnetic order in a metal."], "caution": "The crystal's structure or ground state is in some doubt; see the notes after the results.", "structure": {"cell": {"a": 10.836, "b": 4.217, "c": 8.075, "beta": 98.87}, "sites": [["Eu", "2a", 0, 0, 0], ["Eu", "4i", 0.3347, 0, 0.3297], ["Pd", "4i", 0.3888, 0, 0.7209], ["P", "4i", 0.0565, 0, 0.3924], ["P", "4i", 0.2782, 0, 0.9493]], "relaxed_in": "r²SCAN", "starting_structure": "a guess, made by putting other elements into another crystal's structure, and relaxing or resizing it with learned potentials"}, "values": {"sites": {"Eu1": {"isomer_shift_mm_per_s": -8.9, "quadrupole_coupling_mm_per_s": -6.83, "Vzz_1e21_V_per_m2": -5.44, "asymmetry": 0.01, "Vzz_axis": "at 73° to its shortest bond (to P)"}, "Eu2": {"isomer_shift_mm_per_s": -8.8, "quadrupole_coupling_mm_per_s": 7.36, "Vzz_1e21_V_per_m2": 5.86, "asymmetry": 0.65, "Vzz_axis": "along b"}}, "mean_isomer_shift_mm_per_s": -8.8}, "ground_state": {"method": "r²SCAN", "program": "dft", "energy_above_hull_meV_per_atom": 0, "magnetic_order": "ferromagnetic", "kind_of_order_is_decided_in_this_method": false}, "notes_on_the_results": {"notes": ["No hyperfine field is given, since in our tests at Eu and Gd its contact part was 3 to 8 times the whole measured field.", "The remaining notes are on the crystal's structure and ground state.", "The magnetic order is undecided, since the lowest states are too close to rank with confidence."]}, "run_times": {"this_property": ["r²SCAN single point with electric field gradients, 2 runs (9 atoms, spin-polarised): 2.5 min (1,080 k-points) and 3.2 min (2,430 k-points) on 16 vCPUs (Intel Xeon)."]}}